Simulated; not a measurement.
{"series": "Loss of Cp from MCp(allyl) as a radical, in the gas", "what_changes": "the central atom, M", "about": "These values are gathered from the members' own records, and the series may have further members that aren't given here. A pair of members is compared in the methods that have both. The methods disagree on it if two put it in opposite orders, each by more than any stated margin, and it's otherwise too close to tell if one is within that margin. Signs are counted likewise. A percentage is null where the mean size is within the margin. Agreement between methods doesn't show that they're right.", "quantities": [{"quantity": "the reaction's enthalpy at 298 K, in kJ/mol", "methods_and_checks": ["Single points, in Gaussian bases, on PBE0-D3(BJ) structures, with shared vibrational and spin–orbit terms. CCSD(T) is in a triple-zeta basis, with MP2's correction to quadruple zeta. A member may never have been made. The check that follows covers only the members that are marked as within it. On 30 measured transition metals' bond enthalpies (nearly all to F, Cl or methyl, and none of them to Zr or Hf), ωB97M-V is off by a mean of 18 kJ/mol (4.8%), and passes the marks that were set beforehand."], "members": [{"member": "NiCp(allyl)", "note": "ωB97M-V's reaction energy is 77 kJ/mol below CCSD(T)'s 462 (both electronic), so the main value is unsure. CCSD(T) is unsure for NiCp(allyl), whose T1 diagnostic is 0.048. CCSD(T) is unsure for Ni(allyl), whose T1 diagnostic is 0.048. Its own record has more doubts.", "ωB97M-V": 368.1, "PBE0-D3(BJ)": 366.5, "r²SCAN-D4": 408.0, "ωB97M(2)": 485.5, "CCSD(T)": 445.2}, {"member": "PdCp(allyl)", "note": "ωB97M-V's reaction energy is 45 kJ/mol below CCSD(T)'s 364 (both electronic), so the main value is unsure.", "ωB97M-V": 303.3, "PBE0-D3(BJ)": 308.2, "r²SCAN-D4": 320.0, "ωB97M(2)": 349.5, "CCSD(T)": 348.2}], "agreement": {"margin": 4.0, "all methods": {"on_each_member's_sign": {"agree": 2, "disagree": 0}, "on_each_pair's_order": {"agree": 1, "disagree": 0}}, "PBE0-D3(BJ) against ωB97M-V": {"on_each_member's_sign": {"agree": 2, "disagree": 0}, "on_each_pair's_order": {"agree": 1, "disagree": 0}, "mean_difference": 1.65, "mean_absolute_difference_as_percent_of_the_mean_size": 1.0, "mean_absolute_difference_in_changes_between_members_as_percent_of_their_mean_size": 10.0}, "r²SCAN-D4 against ωB97M-V": {"on_each_member's_sign": {"agree": 2, "disagree": 0}, "on_each_pair's_order": {"agree": 1, "disagree": 0}, "mean_difference": 28.3, "mean_absolute_difference_as_percent_of_the_mean_size": 8.4, "mean_absolute_difference_in_changes_between_members_as_percent_of_their_mean_size": 35.8}, "ωB97M(2) against ωB97M-V": {"on_each_member's_sign": {"agree": 2, "disagree": 0}, "on_each_pair's_order": {"agree": 1, "disagree": 0}, "mean_difference": 81.8, "mean_absolute_difference_as_percent_of_the_mean_size": 24.4, "mean_absolute_difference_in_changes_between_members_as_percent_of_their_mean_size": 109.9}, "CCSD(T) against ωB97M-V": {"on_each_member's_sign": {"agree": 2, "disagree": 0}, "on_each_pair's_order": {"agree": 1, "disagree": 0}, "mean_difference": 61.0, "mean_absolute_difference_as_percent_of_the_mean_size": 18.2, "mean_absolute_difference_in_changes_between_members_as_percent_of_their_mean_size": 49.7}}}]}